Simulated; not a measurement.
{"formula": "Mg2CrWO6", "space_group": "P1", "property": "lattice thermal conductivity", "of": {"temperature_K": 300}, "method": {"name": "the phonons' Boltzmann equation with three-phonon, four-phonon and isotope scattering but none by spins, and wave-like tunnelling between branches, on forces from r²SCAN+U", "program": "The DFT code, phono3py 4.13 and FourPhonon 1.3, with our own scripts for the force constants", "known_error": "Our test against measurement left out runs that failed such a check."}, "notes": ["Cr and W are ordered here on sites with like surroundings, over which a real sample may mix them at random. The conductivity is the ordered model's. Scattering by disorder is left out, so the disordered alloy's may be several times lower, above all where it mixes unlike masses.", "The forces are those of the antiferromagnetic state that was calculated, at 0 K. Heat that the spins carry is left out, and so is their scattering of phonons. That scattering would lower the lattice's part, above all where the spins are disordered. In our test at 300 K, MnF₂, MnO and MnTe, and NiO and Fe₂O₃ with a U, came out at 0.7 to 1.4 times their measured conductivities, but Cr₂O₃ at 3.4 times.", "An element's sites are numbered in the order in which the structure lists them.", "Wavevectors q are in the reciprocal axes of the conventional cell.", "The values leave out spin–orbit coupling.", "The remaining notes are on the crystal's structure and ground state.", "The gap in r²SCAN+U may be too narrow, but a U on Mo or W can also open a gap in a crystal that is really a metal.", "The magnetic orders were compared without spin–orbit coupling, which is strong on W, and can change which is lowest.", "r²SCAN+U can choose the wrong magnetic order, or give one to a crystal that really has none.", "With a U, an order of the d orbitals can distort a crystal far more than it really does."], "caution": "Some of these results are doubtful; see the notes after them.", "structure": {"cell": {"a": 5.072, "b": 5.123, "c": 5.424, "alpha": 62.14, "beta": 62.71, "gamma": 60.4}, "sites": [["Mg", "1a", 0, 0, 0], ["Mg", "1a", 0.4967, 0.5067, 0.5056], ["Cr", "1a", 0.7886, 0.8001, 0.623], ["W", "1a", 0.2874, 0.3006, 0.1241], ["O", "1a", 0.0689, 0.4156, 0.8451], ["O", "1a", 0.1731, 0.9177, 0.3384], ["O", "1a", 0.4036, 0.6849, 0.8377], ["O", "1a", 0.5516, 0.1864, 0.3415], ["O", "1a", 0.6727, 0.0846, 0.8344], ["O", "1a", 0.9048, 0.5843, 0.333]], "relaxed_in": "r²SCAN+U (U = 1 eV on Cr and 3 eV on W)", "starting_structure": "a calculated one from the Materials Project"}, "values": {"conductivity_W_per_m_K": null}, "ground_state": {"method": "r²SCAN+U", "program": "dft", "energy_above_hull_meV_per_atom": 82, "magnetic_order": "antiferromagnetic"}, "notes_on_the_results": {"notes": ["The conductivity isn't settled, since the fitted force constants miss the cubic forces by 31.5%, where the limit is 25%. That is a failure of the fit, which in a magnet or a metal can come of the electrons changing their state as the atoms move.", "The solution itself came to 10.2 W/(m K), as a mean over directions. That and the figures below may be far off, and count as no values. The force constants were fitted to the forces in 142 randomly displaced supercells, with Born charges found by perturbation theory with PBEsol+U, on the crystal as relaxed in that, with a U of 2.8 eV on Cr and 6.2 eV on W.", "By direction, the solution came to 9.80 W/(m K) along a, 10.0 along b and 10.2 along c, and its principal values are 9.67, 10.4 and 10.6. The lowest lies 22° from a.", "The heat capacity is 2.97 MJ/(m³ K). In displacements as large as classical thermal motion's, the cubic forces are 16% of the harmonic ones. The strongest bonds set that figure, which says little of a loosely held atom. Over all the modes, most of which carry little heat, the phonons' widths are on average 1.4% of their frequencies. Four-phonon collisions make 3% of the scattering of those that carry the heat.", "Half of the heat is carried by phonons below 69 cm⁻¹, and nine tenths below 185, in a spectrum that reaches 794. Half is carried by free paths of over 69 nm, in modes that hold 0.53% of the heat capacity. Half is carried by phonons that are faster than 3.8 km/s, and half by those that live longer than 16 ps. These medians follow whichever modes still carry the heat, so more scattering can raise them.", "By frequency, in steps of 50 cm⁻¹ from zero, the shares of the heat are 21, 50, 19, 1, 2, 2 and 2%, with 3% above 350. By branch, counted from the lowest at each wavevector, the first 6 carry 29, 31, 30, 1, 1 and 1%, and the other 24 together 7%.", "These are the 8 modes with the largest shares of the heat on this mesh of 891 wavevectors, each with its number of equivalent wavevectors, its frequency, speed and lifetime, and their joint share: branch 3 at q = (0, 0, 1/9), ×2, 57 cm⁻¹, 6.8 km/s, 49 ps, 3.7%; branch 3 at q = (1/11, 0, 0), ×2, 53 cm⁻¹, 7.0 km/s, 50 ps, 3.6%; branch 3 at q = (1/11, 1/9, 1/9), ×2, 60 cm⁻¹, 6.8 km/s, 29 ps, 2.3%; branch 3 at q = (0, 1/9, 0), ×2, 64 cm⁻¹, 6.8 km/s, 28 ps, 2.2%; branch 1 at q = (1/11, 1/9, 0), ×2, 31 cm⁻¹, 3.9 km/s, 71 ps, 1.8%; branch 2 at q = (1/11, 0, 1/9), ×2, 37 cm⁻¹, 4.0 km/s, 67 ps, 1.7%; branch 1 at q = (1/11, 0, 1/9), ×2, 35 cm⁻¹, 3.9 km/s, 73 ps, 1.7%; branch 2 at q = (1/11, 1/9, 0), ×2, 38 cm⁻¹, 3.8 km/s, 73 ps, 1.6%. The modes nearest Γ also stand for the longer waves that the mesh misses, so their shares, and those of the lowest frequencies, depend on the mesh.", "It would be 3% higher without four-phonon scattering, 1% higher with one isotope of each element, and the same by relaxation times. Tunnelling between modes gives 3% of it, or 0.30 W/(m K), which is left out of the shares of the heat above. Our own correction for the longest sound waves, which phono3py's mesh samples poorly, gives 17% of the conductivity. In grains of 100 nm, whose walls scatter every phonon, it is 5.78 W/(m K), or 56% as much. That includes 0.31 W/(m K) of tunnelling, which was calculated again with the walls' scattering added to the modes' widths. Of the heat in those grains, tunnelling aside, half is carried below 95 cm⁻¹ and nine tenths below 291, and the lowest three branches carry 82%. With tunnelling, the conductivity within such a grain is 5.65 W/(m K) along a, 5.75 along b and 5.77 along c.", "By the fitted force constants, the lowest optical mode at Γ is 196 cm⁻¹, with 48% of its kinetic energy on Mg (43% on Mg1), 27% on W and 15% on O; and the lowest mode of the waves that double the cell, at q = (1/2, 1/2, 0), is 107 cm⁻¹, with 72% of its kinetic energy on W and 13% on O. A mode can be low because its atoms are heavy, so these shares needn't show which atom is held most loosely.", "A separate calculation of its harmonic spectrum, by frozen waves, found no imaginary mode at its own wavevectors.", "The remaining notes are on the crystal's structure and ground state.", "The crystal's relaxation began in space group R3 with 10 atoms in the primitive cell, and didn't keep that symmetry.", "Learned potentials relaxed some other structures of this formula and put them higher, and DFT didn't calculate them, so one may still be lower.", "The lowest calculated mixture of competing phases rests on the fitted energy of W, with which that metal's compounds are usually off by 0.1 eV for each of its atoms, and seldom by over 0.3. Alloys and other metal-rich compounds of W are left out in r²SCAN+U, and one of them might lower the mixture."]}, "run_times": {"this_property": ["Drawing of randomly displaced supercells: 5 s on 4 vCPUs (AMD EPYC).", "r²SCAN+U single point, 146 runs (spin-polarised): from 16 s (60 atoms, 2×2×2 k-mesh) to 8.2 min (100 atoms, 2×2×2 k-mesh) on 16 vCPUs, summing to 3.0 h.", "PBEsol+U single point, 4 runs (20 atoms, spin-polarised): from 15 s (24 k-points, light settings) to 43 s (60 k-points) on 4 vCPUs (Intel Xeon), summing to 1.8 min.", "PBEsol+U single point (20 atoms, 192 k-points, spin-polarised): 25 s on 16 vCPUs (Intel Xeon).", "PBEsol+U search for the lowest filling of the orbitals, 2 runs (20 atoms, 18 k-points, spin-polarised, light settings): 16 to 95 s each on 4 vCPUs (Intel Xeon).", "PBEsol+U relaxation (20 atoms, 60 k-points, spin-polarised, 7 steps): 15 s on 16 vCPUs (AMD EPYC).", "PBEsol+U single point with band energies, 2 runs (20 atoms, 192 k-points, spin-polarised): 26 s (bands at 132 k-points) and 50 s (bands at 36 k-points) on 16 vCPUs.", "PBEsol+U DFPT permittivity and Born charges with their ground state (20 atoms, 80 k-points, further k-points of its own for the field's response, spin-polarised): 59 s on 16 vCPUs (Intel Xeon).", "phono3py and FourPhonon, phonon Boltzmann transport with three-phonon scattering and randomly sampled four-phonon processes, after a fit of force constants to given forces (10 atoms, 891 three-phonon q-points): 25 min on 16 vCPUs (AMD EPYC).", "Together these used 55 vCPU-hours."]}}